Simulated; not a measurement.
{"formula": "Sr2GaSbS5", "space_group": "Cmc2_1", "property": "elastic stiffness", "method": {"name": "r²SCAN, from the stresses under small strains with the atoms relaxed, at 0 K", "program": "dft", "known_error": "In our tests of r²SCAN on semiconductors and insulators without moments, the bulk modulus was typically 6% from the measured one (167 crystals), and the shear modulus 4%, mostly too high (57)."}, "notes": ["The values leave out spin–orbit coupling.", "The remaining notes are on the crystal's structure and ground state.", "The gap in r²SCAN is typically 20 to 30% too narrow, by our tests."], "caution": "Some of these results are doubtful; see the notes after them.", "structure": {"cell": {"a": 3.949, "b": 17.59, "c": 12.548}, "sites": [["Sr", "4a", 0, 0.1132, 0], ["Sr", "4a", 0, 0.1268, 0.3528], ["Ga", "4a", 0, 0.452, 0.2653], ["Sb", "4a", 0, 0.202, 0.6461], ["S", "4a", 0, 0.0153, 0.6749], ["S", "4a", 0, 0.2858, 0.0006], ["S", "4a", 0, 0.3249, 0.3078], ["S", "4a", 0, 0.3405, 0.6745], ["S", "4a", 0, 0.4917, 0.9253]], "relaxed_in": "r²SCAN", "starting_structure": "a calculated one from the Alexandria database"}, "values": {"bulk_modulus_GPa": null, "shear_modulus_GPa": null, "young_modulus_GPa": null, "poisson_ratio": null, "elastically_stable": null, "elastic_constants_GPa": null, "density_g_per_cm3": 4.02}, "ground_state": {"method": "r²SCAN", "program": "dft", "energy_above_hull_meV_per_atom": 31, "magnetic_order": "none"}, "notes_on_the_results": {"notes": ["A strain of about 1% moves atoms by up to 0.17 Å, too far for the stresses to be taken as linear in it, so there are no reliable elastic constants. The crystal is very soft along that motion, or unstable. Atoms of the site Sb move furthest, one of them roughly along a, under the strain ε₃ = +1%, ε₆ = −1.5% (x along a and y in the plane of a and b).", "A linear fit to the stresses all the same gives, in GPa, C₁₁ = 104, C₁₂ = 26.2, C₁₃ = 27.4, C₂₂ = 72.1, C₂₃ = 34.4, C₃₃ = 65.2, C₄₄ = 22.0, C₅₅ = 15.5, C₆₆ = 20.7 (atoms relaxed under strains of about 1%, x along a and y in the plane of a and b). Hill's mean of those gives a bulk modulus of 45.9 GPa and a shear modulus of 21.0 GPa. These numbers may be far off, and don't count as results."]}, "run_times": {"this_property": ["r²SCAN relaxation in a fixed cell for the elastic constants, 6 runs (18 atoms, 81 k-points): from 36 s (6 steps) to 77 s (9 steps) on 16 vCPUs (AMD EPYC), summing to 5.6 min."]}}